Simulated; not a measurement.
{"formula": "SrPt6Au6", "space_group": "Immm", "property": "orbital make-up of the electronic states", "method": {"name": "r²SCAN, with Löwdin's projections of the states", "program": "our DFT code", "known_error": "In our tests on 61 crystals, our DFT code and VASP agreed within 0.05 eV on a centre and 1 point on a share nine times in ten, but another choice of orbitals often changes a share by 10 to 60% of itself, and typically moves a centre by 0.1 eV, or by 0.3 for an early metal's d and 0.7 for a metal's p."}, "notes": ["Our DFT code projects the states on free atoms' orbitals, made orthogonal by Löwdin's method, and our own script averages over energy, so counts and shares are approximate.", "A shell's centre is the mean energy of the middle 80% of its filled states, over all its element's atoms, and its marks are the means around their 10% and 90% points. Its count includes its share of the bonds, so a formally empty shell has one too.", "Energies are from the Fermi level, and states are counted down to −12 eV. A shell may have gaps between its marks, so its centre is a mean and needn't be a level. Weight in a distant band can pull a mark far out, and the centre too.", "Densities of states are of both spins, and are converged to about 5%, except beside narrow peaks and in dips. Those at the Fermi level are averaged over about 0.1 eV, so beside a steep edge they take in its tail.", "The rest of the states lies in shells that aren't named, such as most elements' outer s, or in no orbital, as between the atoms. Most metals' empty p shells aren't projected on, so their neighbours' counts and shares take in part of that weight.", "The empty d shell of Sr is projected on for the shares, and not for the counts.", "The d shell of Sr is wide enough to take in part of the neighbours' states, so its weight at the Fermi level can be too high.", "These states are calculated without spin–orbit coupling, which would split Au 5d and Pt 5d."], "values": {"filled_shells": {"Pt 5d": {"electrons_per_atom": 9.1, "centre_eV": -2.94, "lower_mark_eV": -5.7, "upper_mark_eV": -0.7}, "Au 5d": {"electrons_per_atom": 9.7, "centre_eV": -4.04, "lower_mark_eV": -5.7, "upper_mark_eV": -1.8}}, "states_at_the_fermi_level_per_eV_per_atom": 0.5, "mean_states_per_eV_per_atom_in_ranges_from_the_fermi_level": {"−1.5 to 0 eV": 1.03, "−0.3 to 0 eV": 0.59, "0 to 0.3 eV": 0.43, "0 to 1.5 eV": 0.35}, "shares_at_the_fermi_level_percent": {"Pt 5d": 62, "Au 5d": 16, "Sr 4d": 2, "the rest": 21}, "states_at_the_fermi_level_per_eV_per_atom_of_its_element": {"Sr 4d": 0.12, "Pt 5d": 0.67, "Au 5d": 0.17}}, "structure": {"cell": {"a": 5.443, "b": 9.277, "c": 9.342}, "sites": [["Sr", "2a", 0, 0, 0], ["Pt", "4h", 0, 0.2605, 0.5], ["Pt", "8k", 0.25, 0.25, 0.25], ["Au", "4g", 0, 0.3323, 0], ["Au", "4i", 0, 0, 0.346], ["Au", "4j", 0.5, 0, 0.1945]], "relaxed_in": "r²SCAN", "starting_structure": "a calculated one from the Alexandria database"}, "ground_state": {"method": "r²SCAN", "program": "our DFT code", "energy_above_hull_meV_per_atom": 40, "magnetic_order": "none"}, "notes_on_the_results": {"notes": ["Within 1.5 eV of the Fermi level the density of states, per eV and atom and averaged over about 0.1 eV, is highest (1.56) at the lower end of that range. Within 1.5 eV of the Fermi level it is lowest (0.24) at the upper end of that range."]}, "run_times": {"this_property": ["Our DFT code, r²SCAN single point with density of states, 2 runs (13 atoms, 8×8×8 k-mesh, 14×14×14 k-mesh for the density of states): 77 s to 2.1 min each on 16 vCPUs.", "Of these, the runs added for the analysis of the shells (methods run: r²SCAN) used 21 vCPU-minutes.", "Of these, the runs added for the analysis of the Fermi level (methods run: r²SCAN) used 34 vCPU-minutes.", "A calculation may also rest on runs that weren't added for it."]}}